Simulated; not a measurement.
{"series": "Core levels of the products of the adsorption of SiH2(NEt2)2 on Ru(0001)", "what_changes": "how the surface is ended", "about": "These values are gathered from the members' own records, and the series may have further members that aren't given here. A pair of members is compared in the methods that have both. The methods disagree on it if two put it in opposite orders, each by more than any stated margin, and it's otherwise too close to tell if one is within that margin. Signs are counted likewise. A percentage is null where the mean size is within the margin. Agreement between methods doesn't show that they're right.", "quantities": [{"quantity": "Si 2p3/2 binding energy from the Fermi level, in eV", "methods_and_checks": ["Plane-wave PAW DFT in VASP 6.6.1, as the difference of total energies with and without a core hole, corrected on a surface for the hole's periodic images. Each functional takes the same structure, which r²SCAN+rVV10 in our DFT code relaxed, mostly from a learned potential's proposal. Each element's binding energies are tied to one measured line, so the functionals' agreement on their size shows little, and it's their changes between members that test them. The runs have a frozen core, and on our test molecules r²SCAN's 2p shifts of Al, Si, P and S were on average 6 to 7% larger than all-electron PySCF's, by up to 0.6 eV, and some metals' were off by as large a share or more. A small shift whose initial- and final-state parts nearly cancel can be off by a larger one. A member with unlike atoms of an element gives the sort that its note names. Unless the quantity names an element, that atom can be of another element from one member to the next, as the one that binds comes first. Outside metals each face has its own zero, its vacuum level, so a change of binding energy between faces includes that of their potentials, and spectra wouldn't show it as it stands. Members can differ in their site and coverage, and their own records have the known errors."], "members": [{"member": "bare Ru(0001)", "note": "2p3/2 of Si in C8H20N2Si, bonded to 2 N, and to 2 Ru of the surface; its sort is unchecked against measurements", "r²SCAN": 100.26, "RPBE": 100.27, "PBEsol": 100.28}, {"member": "Ru(0001), with a full layer of H in fcc hollows", "note": "2p3/2 of Si in C8H23N2Si, bonded to 2 H and 2 N, and to 2 Ru of the surface; its sort is unchecked against measurements", "r²SCAN": 101.12, "RPBE": 101.08, "PBEsol": 101.05}, {"member": "Ru(0001), with a quarter layer of O in hcp hollows (2×2)", "note": "2p3/2 of Si in C8H20N2Si, bonded to 2 N, and to O and 2 Ru of the surface; its sort is unchecked against measurements", "r²SCAN": 100.76, "RPBE": 100.75, "PBEsol": 100.73}], "agreement": {"margin": 0.1, "all methods": {"on_each_member's_sign": {"agree": 3, "disagree": 0}, "on_each_pair's_order": {"agree": 3, "disagree": 0}}, "RPBE against r²SCAN": {"on_each_member's_sign": {"agree": 3, "disagree": 0}, "on_each_pair's_order": {"agree": 3, "disagree": 0}, "mean_difference": -0.0133, "mean_absolute_difference_as_percent_of_the_mean_size": 0.0, "mean_absolute_difference_in_changes_between_members_as_percent_of_their_mean_size": 5.8}, "PBEsol against r²SCAN": {"on_each_member's_sign": {"agree": 3, "disagree": 0}, "on_each_pair's_order": {"agree": 3, "disagree": 0}, "mean_difference": -0.0267, "mean_absolute_difference_as_percent_of_the_mean_size": 0.0, "mean_absolute_difference_in_changes_between_members_as_percent_of_their_mean_size": 10.5}}}, {"quantity": "shift from free SiH2(NEt2)2's Si bonded to 2 H and 2 N, in eV", "methods_and_checks": ["Plane-wave PAW DFT in VASP 6.6.1, as the difference of total energies with and without a core hole, corrected on a surface for the hole's periodic images. Each functional takes the same structure, which r²SCAN+rVV10 in our DFT code relaxed, mostly from a learned potential's proposal. Each element's binding energies are tied to one measured line, so the functionals' agreement on their size shows little, and it's their changes between members that test them. The runs have a frozen core, and on our test molecules r²SCAN's 2p shifts of Al, Si, P and S were on average 6 to 7% larger than all-electron PySCF's, by up to 0.6 eV, and some metals' were off by as large a share or more. A small shift whose initial- and final-state parts nearly cancel can be off by a larger one. A member with unlike atoms of an element gives the sort that its note names. Unless the quantity names an element, that atom can be of another element from one member to the next, as the one that binds comes first. Outside metals each face has its own zero, its vacuum level, so a change of binding energy between faces includes that of their potentials, and spectra wouldn't show it as it stands. Members can differ in their site and coverage, and their own records have the known errors."], "members": [{"member": "bare Ru(0001)", "note": "2p3/2 of Si in C8H20N2Si, bonded to 2 N, and to 2 Ru of the surface; counted from free SiH2(NEt2)2's Si bonded to 2 H and 2 N; its sort is unchecked against measurements", "r²SCAN": -0.81, "RPBE": -0.89, "PBEsol": -0.6}, {"member": "Ru(0001), with a full layer of H in fcc hollows", "note": "2p3/2 of Si in C8H23N2Si, bonded to 2 H and 2 N, and to 2 Ru of the surface; counted from free SiH2(NEt2)2's Si bonded to 2 H and 2 N; its sort is unchecked against measurements", "r²SCAN": 0.01, "RPBE": -0.1, "PBEsol": 0.02}, {"member": "Ru(0001), with a quarter layer of O in hcp hollows (2×2)", "note": "2p3/2 of Si in C8H20N2Si, bonded to 2 N, and to O and 2 Ru of the surface; counted from free SiH2(NEt2)2's Si bonded to 2 H and 2 N; its sort is unchecked against measurements", "r²SCAN": -0.15, "RPBE": -0.25, "PBEsol": -0.03}], "agreement": {"margin": 0.1, "all methods": {"on_each_member's_sign": {"agree": 1, "disagree": 0, "too_close_to_tell": 2}, "on_each_pair's_order": {"agree": 2, "disagree": 0, "too_close_to_tell": 1}}, "RPBE against r²SCAN": {"on_each_member's_sign": {"agree": 2, "disagree": 0, "too_close_to_tell": 1}, "on_each_pair's_order": {"agree": 3, "disagree": 0}, "mean_difference": -0.0967, "mean_absolute_difference_as_percent_of_the_mean_size": 29.9, "mean_absolute_difference_in_changes_between_members_as_percent_of_their_mean_size": 3.7}, "PBEsol against r²SCAN": {"on_each_member's_sign": {"agree": 1, "disagree": 0, "too_close_to_tell": 2}, "on_each_pair's_order": {"agree": 2, "disagree": 0, "too_close_to_tell": 1}, "mean_difference": 0.113, "mean_absolute_difference_as_percent_of_the_mean_size": 35.1, "mean_absolute_difference_in_changes_between_members_as_percent_of_their_mean_size": 24.4}}}, {"quantity": "N 1s binding energy from the Fermi level, in eV", "methods_and_checks": ["Plane-wave PAW DFT in VASP 6.6.1, as the difference of total energies with and without a core hole, corrected on a surface for the hole's periodic images. Each functional takes the same structure, which r²SCAN+rVV10 in our DFT code relaxed, mostly from a learned potential's proposal. Each element's binding energies are tied to one measured line, so the functionals' agreement on their size shows little, and it's their changes between members that test them. The runs have a frozen core, and on our test molecules r²SCAN's 2p shifts of Al, Si, P and S were on average 6 to 7% larger than all-electron PySCF's, by up to 0.6 eV, and some metals' were off by as large a share or more. A small shift whose initial- and final-state parts nearly cancel can be off by a larger one. A member with unlike atoms of an element gives the sort that its note names. Unless the quantity names an element, that atom can be of another element from one member to the next, as the one that binds comes first. Outside metals each face has its own zero, its vacuum level, so a change of binding energy between faces includes that of their potentials, and spectra wouldn't show it as it stands. Members can differ in their site and coverage, and their own records have the known errors."], "members": [{"member": "bare Ru(0001)", "note": "1s of N in C8H20N2Si, bonded to 2 C and Si, and to Ru of the surface; its sort is unchecked against measurements", "r²SCAN": 398.8, "RPBE": 398.83, "PBEsol": 398.96}, {"member": "Ru(0001), with a full layer of H in fcc hollows", "note": "1s of N in C8H23N2Si, bonded to H, 2 C and Si; its sort is unchecked against measurements", "r²SCAN": 400.88, "RPBE": 400.87, "PBEsol": 400.87}, {"member": "Ru(0001), with a quarter layer of O in hcp hollows (2×2)", "note": "1s of N in C8H20N2Si, bonded to 2 C and Si, and to Ru of the surface; its sort is unchecked against measurements", "r²SCAN": 398.49, "RPBE": 398.55, "PBEsol": 398.67}], "agreement": {"margin": 0.1, "all methods": {"on_each_member's_sign": {"agree": 3, "disagree": 0}, "on_each_pair's_order": {"agree": 3, "disagree": 0}}, "RPBE against r²SCAN": {"on_each_member's_sign": {"agree": 3, "disagree": 0}, "on_each_pair's_order": {"agree": 3, "disagree": 0}, "mean_difference": 0.0267, "mean_absolute_difference_as_percent_of_the_mean_size": 0.0, "mean_absolute_difference_in_changes_between_members_as_percent_of_their_mean_size": 2.9}, "PBEsol against r²SCAN": {"on_each_member's_sign": {"agree": 3, "disagree": 0}, "on_each_pair's_order": {"agree": 3, "disagree": 0}, "mean_difference": 0.11, "mean_absolute_difference_as_percent_of_the_mean_size": 0.0, "mean_absolute_difference_in_changes_between_members_as_percent_of_their_mean_size": 7.9}}}, {"quantity": "shift from free SiH2(NEt2)2's N bonded to 2 C and Si, in eV", "methods_and_checks": ["Plane-wave PAW DFT in VASP 6.6.1, as the difference of total energies with and without a core hole, corrected on a surface for the hole's periodic images. Each functional takes the same structure, which r²SCAN+rVV10 in our DFT code relaxed, mostly from a learned potential's proposal. Each element's binding energies are tied to one measured line, so the functionals' agreement on their size shows little, and it's their changes between members that test them. The runs have a frozen core, and on our test molecules r²SCAN's 2p shifts of Al, Si, P and S were on average 6 to 7% larger than all-electron PySCF's, by up to 0.6 eV, and some metals' were off by as large a share or more. A small shift whose initial- and final-state parts nearly cancel can be off by a larger one. A member with unlike atoms of an element gives the sort that its note names. Unless the quantity names an element, that atom can be of another element from one member to the next, as the one that binds comes first. Outside metals each face has its own zero, its vacuum level, so a change of binding energy between faces includes that of their potentials, and spectra wouldn't show it as it stands. Members can differ in their site and coverage, and their own records have the known errors."], "members": [{"member": "bare Ru(0001)", "note": "1s of N in C8H20N2Si, bonded to 2 C and Si, and to Ru of the surface; counted from free SiH2(NEt2)2's N bonded to 2 C and Si; its sort is unchecked against measurements", "r²SCAN": 0.31, "RPBE": 0.22, "PBEsol": 0.43}, {"member": "Ru(0001), with a full layer of H in fcc hollows", "note": "1s of N in C8H23N2Si, bonded to H, 2 C and Si; counted from free SiH2(NEt2)2's N bonded to 2 C and Si; its sort is unchecked against measurements", "r²SCAN": 2.35, "RPBE": 2.22, "PBEsol": 2.19}, {"member": "Ru(0001), with a quarter layer of O in hcp hollows (2×2)", "note": "1s of N in C8H20N2Si, bonded to 2 C and Si, and to Ru of the surface; counted from free SiH2(NEt2)2's N bonded to 2 C and Si; its sort is unchecked against measurements", "r²SCAN": 0.16, "RPBE": 0.09, "PBEsol": 0.27}], "agreement": {"margin": 0.1, "all methods": {"on_each_member's_sign": {"agree": 2, "disagree": 0, "too_close_to_tell": 1}, "on_each_pair's_order": {"agree": 3, "disagree": 0}}, "RPBE against r²SCAN": {"on_each_member's_sign": {"agree": 2, "disagree": 0, "too_close_to_tell": 1}, "on_each_pair's_order": {"agree": 3, "disagree": 0}, "mean_difference": -0.0967, "mean_absolute_difference_as_percent_of_the_mean_size": 10.3, "mean_absolute_difference_in_changes_between_members_as_percent_of_their_mean_size": 2.7}, "PBEsol against r²SCAN": {"on_each_member's_sign": {"agree": 3, "disagree": 0}, "on_each_pair's_order": {"agree": 3, "disagree": 0}, "mean_difference": 0.0233, "mean_absolute_difference_as_percent_of_the_mean_size": 13.8, "mean_absolute_difference_in_changes_between_members_as_percent_of_their_mean_size": 12.8}}}, {"quantity": "C 1s binding energy from the Fermi level, in eV", "methods_and_checks": ["Plane-wave PAW DFT in VASP 6.6.1, as the difference of total energies with and without a core hole, corrected on a surface for the hole's periodic images. Each functional takes the same structure, which r²SCAN+rVV10 in our DFT code relaxed, mostly from a learned potential's proposal. Each element's binding energies are tied to one measured line, so the functionals' agreement on their size shows little, and it's their changes between members that test them. The runs have a frozen core, and on our test molecules r²SCAN's 2p shifts of Al, Si, P and S were on average 6 to 7% larger than all-electron PySCF's, by up to 0.6 eV, and some metals' were off by as large a share or more. A small shift whose initial- and final-state parts nearly cancel can be off by a larger one. A member with unlike atoms of an element gives the sort that its note names. Unless the quantity names an element, that atom can be of another element from one member to the next, as the one that binds comes first. Outside metals each face has its own zero, its vacuum level, so a change of binding energy between faces includes that of their potentials, and spectra wouldn't show it as it stands. Members can differ in their site and coverage, and their own records have the known errors."], "members": [{"member": "bare Ru(0001)", "note": "1s of C in C8H20N2Si, bonded to 2 H, N and C; its sort is unchecked against measurements", "r²SCAN": 285.21, "RPBE": 285.19, "PBEsol": 285.15}, {"member": "Ru(0001), with a full layer of H in fcc hollows", "note": "1s of C in C8H23N2Si, bonded to 2 H, N and C; the mean of 2 at 285.95 and 2 at 286.63 in r²SCAN; its own record has a doubt; its sort is unchecked against measurements. With a hole in every cell the work function is under 2 eV, so the species probably draws too many electrons.", "r²SCAN": 286.29, "RPBE": 286.27, "PBEsol": 286.23}, {"member": "Ru(0001), with a quarter layer of O in hcp hollows (2×2)", "note": "1s of C in C8H20N2Si, bonded to 2 H, N and C; the mean of 2 at 285.37 and 2 at 285.40 in r²SCAN; its sort is unchecked against measurements", "r²SCAN": 285.39, "RPBE": 285.42, "PBEsol": 285.38}], "agreement": {"margin": 0.1, "all methods": {"on_each_member's_sign": {"agree": 3, "disagree": 0}, "on_each_pair's_order": {"agree": 3, "disagree": 0}}, "RPBE against r²SCAN": {"on_each_member's_sign": {"agree": 3, "disagree": 0}, "on_each_pair's_order": {"agree": 3, "disagree": 0}, "mean_difference": -0.00333, "mean_absolute_difference_as_percent_of_the_mean_size": 0.0, "mean_absolute_difference_in_changes_between_members_as_percent_of_their_mean_size": 4.6}, "PBEsol against r²SCAN": {"on_each_member's_sign": {"agree": 3, "disagree": 0}, "on_each_pair's_order": {"agree": 3, "disagree": 0}, "mean_difference": -0.0433, "mean_absolute_difference_as_percent_of_the_mean_size": 0.0, "mean_absolute_difference_in_changes_between_members_as_percent_of_their_mean_size": 4.6}}}, {"quantity": "shift from free SiH2(NEt2)2's C bonded to 2 H, N and C, in eV", "methods_and_checks": ["Plane-wave PAW DFT in VASP 6.6.1, as the difference of total energies with and without a core hole, corrected on a surface for the hole's periodic images. Each functional takes the same structure, which r²SCAN+rVV10 in our DFT code relaxed, mostly from a learned potential's proposal. Each element's binding energies are tied to one measured line, so the functionals' agreement on their size shows little, and it's their changes between members that test them. The runs have a frozen core, and on our test molecules r²SCAN's 2p shifts of Al, Si, P and S were on average 6 to 7% larger than all-electron PySCF's, by up to 0.6 eV, and some metals' were off by as large a share or more. A small shift whose initial- and final-state parts nearly cancel can be off by a larger one. A member with unlike atoms of an element gives the sort that its note names. Unless the quantity names an element, that atom can be of another element from one member to the next, as the one that binds comes first. Outside metals each face has its own zero, its vacuum level, so a change of binding energy between faces includes that of their potentials, and spectra wouldn't show it as it stands. Members can differ in their site and coverage, and their own records have the known errors."], "members": [{"member": "bare Ru(0001)", "note": "1s of C in C8H20N2Si, bonded to 2 H, N and C; counted from free SiH2(NEt2)2's C bonded to 2 H, N and C; its sort is unchecked against measurements", "r²SCAN": -0.91, "RPBE": -1.02, "PBEsol": -0.86}, {"member": "Ru(0001), with a full layer of H in fcc hollows", "note": "1s of C in C8H23N2Si, bonded to 2 H, N and C; the mean of 2 at -0.21 and 2 at 0.48 in r²SCAN; counted from free SiH2(NEt2)2's C bonded to 2 H, N and C; its own record has a doubt; its sort is unchecked against measurements. With a hole in every cell the work function is under 2 eV, so the species probably draws too many electrons.", "r²SCAN": 0.14, "RPBE": 0.03, "PBEsol": 0.08}, {"member": "Ru(0001), with a quarter layer of O in hcp hollows (2×2)", "note": "1s of C in C8H20N2Si, bonded to 2 H, N and C; the mean of 2 at -0.58 and 2 at -0.55 in r²SCAN; counted from free SiH2(NEt2)2's C bonded to 2 H, N and C; its sort is unchecked against measurements", "r²SCAN": -0.57, "RPBE": -0.64, "PBEsol": -0.5}], "agreement": {"margin": 0.1, "all methods": {"on_each_member's_sign": {"agree": 2, "disagree": 0, "too_close_to_tell": 1}, "on_each_pair's_order": {"agree": 3, "disagree": 0}}, "RPBE against r²SCAN": {"on_each_member's_sign": {"agree": 2, "disagree": 0, "too_close_to_tell": 1}, "on_each_pair's_order": {"agree": 3, "disagree": 0}, "mean_difference": -0.0967, "mean_absolute_difference_as_percent_of_the_mean_size": 17.9, "mean_absolute_difference_in_changes_between_members_as_percent_of_their_mean_size": 3.8}, "PBEsol against r²SCAN": {"on_each_member's_sign": {"agree": 2, "disagree": 0, "too_close_to_tell": 1}, "on_each_pair's_order": {"agree": 3, "disagree": 0}, "mean_difference": 0.02, "mean_absolute_difference_as_percent_of_the_mean_size": 11.1, "mean_absolute_difference_in_changes_between_members_as_percent_of_their_mean_size": 12.4}}}, {"quantity": "shift from free SiH2(NEt2)2's C bonded to 3 H and C, in eV", "methods_and_checks": ["Plane-wave PAW DFT in VASP 6.6.1, as the difference of total energies with and without a core hole, corrected on a surface for the hole's periodic images. Each functional takes the same structure, which r²SCAN+rVV10 in our DFT code relaxed, mostly from a learned potential's proposal. Each element's binding energies are tied to one measured line, so the functionals' agreement on their size shows little, and it's their changes between members that test them. The runs have a frozen core, and on our test molecules r²SCAN's 2p shifts of Al, Si, P and S were on average 6 to 7% larger than all-electron PySCF's, by up to 0.6 eV, and some metals' were off by as large a share or more. A small shift whose initial- and final-state parts nearly cancel can be off by a larger one. A member with unlike atoms of an element gives the sort that its note names. Unless the quantity names an element, that atom can be of another element from one member to the next, as the one that binds comes first. Outside metals each face has its own zero, its vacuum level, so a change of binding energy between faces includes that of their potentials, and spectra wouldn't show it as it stands. Members can differ in their site and coverage, and their own records have the known errors."], "members": [{"member": "bare Ru(0001)", "note": "1s of C in C8H20N2Si, bonded to 3 H and C; counted from free SiH2(NEt2)2's C bonded to 3 H and C; its own record has a doubt; its sort is unchecked against measurements", "r²SCAN": -0.2, "RPBE": -0.3, "PBEsol": -0.17}, {"member": "Ru(0001), with a full layer of H in fcc hollows", "note": "1s of C in C8H23N2Si, bonded to 3 H and C; the mean of 2 at -0.30 and 2 at 0.59 in r²SCAN; counted from free SiH2(NEt2)2's C bonded to 3 H and C; its own record has a doubt; its sort is unchecked against measurements. With a hole in every cell the work function is under 2 eV, so the species probably draws too many electrons.", "r²SCAN": 0.15, "RPBE": 0.06, "PBEsol": 0.09}, {"member": "Ru(0001), with a quarter layer of O in hcp hollows (2×2)", "note": "1s of C in C8H20N2Si, bonded to 3 H and C; counted from free SiH2(NEt2)2's C bonded to 3 H and C; its sort is unchecked against measurements", "r²SCAN": -0.21, "RPBE": -0.27, "PBEsol": -0.16}], "agreement": {"margin": 0.1, "all methods": {"on_each_member's_sign": {"agree": 2, "disagree": 0, "too_close_to_tell": 1}, "on_each_pair's_order": {"agree": 2, "disagree": 0, "too_close_to_tell": 1}}, "RPBE against r²SCAN": {"on_each_member's_sign": {"agree": 2, "disagree": 0, "too_close_to_tell": 1}, "on_each_pair's_order": {"agree": 2, "disagree": 0, "too_close_to_tell": 1}, "mean_difference": -0.0833, "mean_absolute_difference_as_percent_of_the_mean_size": 44.6, "mean_absolute_difference_in_changes_between_members_as_percent_of_their_mean_size": 11.1}, "PBEsol against r²SCAN": {"on_each_member's_sign": {"agree": 2, "disagree": 0, "too_close_to_tell": 1}, "on_each_pair's_order": {"agree": 2, "disagree": 0, "too_close_to_tell": 1}, "mean_difference": 0.00667, "mean_absolute_difference_as_percent_of_the_mean_size": 25.0, "mean_absolute_difference_in_changes_between_members_as_percent_of_their_mean_size": 30.6}}}, {"quantity": "shift from the substrate's own line, of a surface atom that the species has changed, in eV", "methods_and_checks": ["Plane-wave PAW DFT in VASP 6.6.1, as the difference of total energies with and without a core hole, corrected on a surface for the hole's periodic images. Each functional takes the same structure, which r²SCAN+rVV10 in our DFT code relaxed, mostly from a learned potential's proposal. Each element's binding energies are tied to one measured line, so the functionals' agreement on their size shows little, and it's their changes between members that test them. The runs have a frozen core, and on our test molecules r²SCAN's 2p shifts of Al, Si, P and S were on average 6 to 7% larger than all-electron PySCF's, by up to 0.6 eV, and some metals' were off by as large a share or more. A small shift whose initial- and final-state parts nearly cancel can be off by a larger one. A member with unlike atoms of an element gives the sort that its note names. Unless the quantity names an element, that atom can be of another element from one member to the next, as the one that binds comes first. Outside metals each face has its own zero, its vacuum level, so a change of binding energy between faces includes that of their potentials, and spectra wouldn't show it as it stands. Members can differ in their site and coverage, and their own records have the known errors."], "members": [{"member": "bare Ru(0001)", "note": "3d5/2 of surface Ru bonded to 9 Ru, and to N of the species; its sort is unchecked against measurements", "r²SCAN": -0.19, "RPBE": -0.18, "PBEsol": -0.16}, {"member": "Ru(0001), with a full layer of H in fcc hollows", "note": "3d5/2 of surface Ru bonded to 3 H and 9 Ru, and to Si of the species; its sort is unchecked against measurements", "r²SCAN": 0.0, "RPBE": -0.02, "PBEsol": -0.06}, {"member": "Ru(0001), with a quarter layer of O in hcp hollows (2×2)", "note": "3d5/2 of surface Ru bonded to 9 Ru, and to N and Si of the species; its sort is unchecked against measurements", "r²SCAN": -0.1, "RPBE": -0.1, "PBEsol": -0.09}], "agreement": {"margin": 0.1, "all methods": {"on_each_member's_sign": {"agree": 1, "disagree": 0, "too_close_to_tell": 2}, "on_each_pair's_order": {"agree": 0, "disagree": 0, "too_close_to_tell": 3}}, "RPBE against r²SCAN": {"on_each_member's_sign": {"agree": 1, "disagree": 0, "too_close_to_tell": 2}, "on_each_pair's_order": {"agree": 1, "disagree": 0, "too_close_to_tell": 2}, "mean_difference": -0.00333, "mean_absolute_difference_as_percent_of_the_mean_size": null, "mean_absolute_difference_in_changes_between_members_as_percent_of_their_mean_size": 15.8}, "PBEsol against r²SCAN": {"on_each_member's_sign": {"agree": 1, "disagree": 0, "too_close_to_tell": 2}, "on_each_pair's_order": {"agree": 0, "disagree": 0, "too_close_to_tell": 3}, "mean_difference": -0.00667, "mean_absolute_difference_as_percent_of_the_mean_size": null, "mean_absolute_difference_in_changes_between_members_as_percent_of_their_mean_size": 47.4}}}]}